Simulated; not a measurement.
{"formula": "TlUS3", "space_group": "Pm-3m", "property": "phonon spectrum", "method": {"name": "harmonic phonons by finite displacements in r²SCAN+rVV10", "program": "Our DFT code for the forces and phonopy 4.13 for the interpolation, with our own scripts for the force constants and sums", "known_error": "In our tests of r²SCAN, 11 of 136 crystals with a measured structure had an imaginary mode, and in 7 crystals whose lowest mode was at 20i to 73i cm⁻¹, VASP's lay within 9 cm⁻¹ of it."}, "notes": ["The force constants are from frozen waves at 5 distinct wavevectors, on a superlattice that is at least 14 Å across.", "The LO–TO splitting is from Born charges and ε∞ found by perturbation theory in our DFT code with PBEsol+U, on the crystal as relaxed in PBEsol+U, with a U of 4 eV on uranium, so the longitudinal modes and the highest frequency are less sure than the rest.", "The optical frequencies at Γ are without the shift of the longitudinal modes.", "The zone's boundary is listed only where a wave doubles the cell.", "The dispersion's lines are in the reciprocal axes of the conventional cell, and run from Γ up to the wave that doubles the primitive cell. A point with * is interpolated, which is least sure for the lowest branches, and can make a real mode imaginary. At ζ = 0 the longitudinal modes have their shift for that direction.", "A negative frequency is an imaginary one.", "The vibrations are calculated without spin–orbit coupling, which can shift them with such heavy atoms.", "The remaining notes are on the crystal's structure and ground state.", "A partly filled 5f shell has several states in r²SCAN, and a calculation can end in one that is up to 0.1 eV per atom above the lowest, with another gap and another ranking of the magnetic orders.", "The ground state's moments on uranium are the spins alone, without the orbital moments that spin–orbit coupling brings. The real moments on uranium, and their order, may be quite different, or they may vanish.", "r²SCAN+rVV10 can choose the wrong magnetic order, or give one to a crystal that really has none."], "caution": "Some of these results are doubtful; see the notes after them.", "values": {"has_imaginary_modes": true, "most_imaginary_frequency_cm-1": -66, "most_imaginary_at": "R", "highest_frequency_cm-1": 437, "optical_frequencies_at_gamma_cm-1": [17, 17, 17, 86, 86, 86, 95, 95, 95, 301, 301, 301], "highest_longitudinal_frequency_at_gamma_cm-1": 397, "frequencies_at_zone_boundary_cm-1": {"R": [-66, -66, -66, 19, 19, 19, 154, 154, 154, 160, 160, 160, 267, 267, 437], "M": [-65, 19, 21, 21, 56, 97, 97, 100, 100, 163, 164, 164, 279, 305, 425], "X": [16, 16, 33, 43, 43, 92, 92, 95, 95, 104, 106, 172, 303, 303, 404]}, "dispersion_cm-1": {"(ζ, 0, 0)": {"ζ = 0": [0, 0, 0, 17, 17, 29, 86, 86, 86, 95, 95, 126, 301, 301, 397], "ζ = 1/8*": [12, 12, 20, 20, 23, 51, 87, 87, 89, 96, 96, 130, 301, 301, 399], "ζ = 1/4*": [14, 14, 28, 31, 31, 85, 89, 89, 96, 96, 96, 144, 302, 302, 402], "ζ = 3/8*": [16, 16, 32, 40, 40, 91, 91, 96, 96, 101, 102, 163, 303, 303, 404], "ζ = 1/2": [16, 16, 33, 43, 43, 92, 92, 95, 95, 104, 106, 172, 303, 303, 404]}, "(ζ, ζ, 0)": {"ζ = 0": [0, 0, 0, 17, 17, 29, 86, 86, 86, 95, 95, 126, 301, 301, 397], "ζ = 1/8*": [14, 14, 25, 25, 43, 56, 83, 88, 96, 96, 101, 133, 298, 301, 402], "ζ = 1/4*": [16, 17, 26, 40, 42, 87, 91, 92, 98, 117, 124, 150, 291, 303, 413], "ζ = 3/8*": [-48, 18, 21, 23, 52, 96, 97, 97, 99, 146, 152, 164, 283, 304, 422], "ζ = 1/2": [-65, 19, 21, 21, 56, 97, 97, 100, 100, 163, 164, 164, 279, 305, 425]}, "(ζ, ζ, ζ)": {"ζ = 0": [0, 0, 0, 17, 17, 29, 86, 86, 86, 95, 95, 126, 301, 301, 397], "ζ = 1/8*": [15, 15, 25, 45, 45, 62, 77, 91, 91, 106, 106, 135, 298, 298, 406], "ζ = 1/4": [17, 17, 24, 40, 40, 46, 109, 115, 115, 134, 134, 151, 290, 290, 424], "ζ = 3/8*": [-48, -47, -47, 19, 19, 21, 140, 143, 143, 154, 154, 161, 275, 275, 435], "ζ = 1/2": [-66, -66, -66, 19, 19, 19, 154, 154, 154, 160, 160, 160, 267, 267, 437]}}, "density_of_states": {"bin_width_cm-1": 25, "percent_of_modes": [18, 8, 7, 12, 11, 10, 9, 0, 0, 0, 1, 9, 4, 0, 0, 0, 5, 2], "percent_imaginary": 4.5}, "mean_frequency_cm-1": null, "zero_point_energy_meV_per_atom": null, "vibrational_entropy_J_per_K_mol_atoms": null, "isochoric_heat_capacity_J_per_K_mol_atoms": null}, "structure": {"cell": {"a": 5.164}, "sites": [["Tl", "1a", 0, 0, 0], ["U", "1b", 0.5, 0.5, 0.5], ["S", "3c", 0, 0.5, 0.5]], "relaxed_in": "r²SCAN+rVV10", "starting_structure": "a calculated one, made by putting other elements into a structure from the Materials Project or the Crystallography Open Database and relaxing it with the learned potential PET-OMat"}, "ground_state": {"method": "r²SCAN+rVV10", "program": "our DFT code", "energy_above_hull_meV_per_atom": 56, "magnetic_order": "antiferromagnetic"}, "notes_on_the_results": {"notes": ["There are imaginary modes at 2 of the 5 wavevectors that were calculated. The lowest calculated mode is 66i cm⁻¹ at R. It has 100% of its kinetic energy on S. S moves furthest. So the crystal would distort at 0 K, unless zero-point motion prevents it. Heat can make such a structure stable, which harmonic phonons can't show.", "The sums over the modes don't count as values, since they need every mode to be real. With every imaginary mode, which is 4.5% of all, taken as a real one of the same size, the sums over the zone give a mean frequency of 131 cm⁻¹, a zero-point energy of 24.3 meV per atom, and at 298 K an entropy of 48.1 and a heat capacity of 23.6 J/(K·mol of atoms). The lowest gap in the spectrum runs from 172 to 267 cm⁻¹.", "The forces are those of its calculated antiferromagnetic order at 0 K.", "The remaining notes are on the crystal's structure and ground state.", "r²SCAN puts the filled 5f levels of uranium too high and the empty ones too low, so the real gap may be much wider than r²SCAN's. The ground state leaves out spin–orbit coupling, which may narrow its gap."]}, "run_times": {"this_property": ["Our DFT code, r²SCAN+rVV10 single point (10 atoms, 128 k-points, spin-polarised): 87 s on 4 vCPUs (Intel Xeon).", "Our DFT code, r²SCAN+rVV10 single point, 11 runs (spin-polarised): from 2.3 min (10 atoms, 128 k-points) to 8.8 min (20 atoms, 64 k-points) on 16 vCPUs (Intel Xeon), summing to 58 min.", "Our DFT code, PBEsol+U single point, 5 runs (10 atoms, spin-polarised): from 7 s (3×3×3 k-mesh, light settings) to 4.4 min (4×4×4 k-mesh) on 4 vCPUs (Intel Xeon), summing to 5.3 min.", "Our DFT code, PBEsol+U search for the lowest filling of the orbitals, 2 runs (10 atoms, 2×2×2 k-mesh, spin-polarised, light settings): 5 s to 2.3 min each on 4 vCPUs (Intel Xeon).", "Our DFT code, PBEsol+U relaxation, 2 runs (10 atoms, spin-polarised): 24 s (5×5×5 k-mesh, 2 steps) and 63 s (4×4×4 k-mesh, 4 steps) on 4 vCPUs (Intel Xeon).", "Our DFT code, PBEsol+U single point with band energies, 2 runs (10 atoms, 5×5×5 k-mesh, spin-polarised): 22 s (bands at 26 k-points) and 24 s (bands at 34 k-points) on 4 vCPUs (Intel Xeon).", "Our DFT code, PBEsol+U DFPT permittivity and Born charges with their ground state (10 atoms, 5×5×5 k-mesh, 6×6×6 k-mesh for the field's response in a reduced basis, 10×10×10 k-mesh for the sum of the electric susceptibility, spin-polarised): 2.1 min on 16 vCPUs (Intel Xeon).", "phonopy, phonon spectrum and thermal properties from given force constants (5 atoms): 1 s on 4 vCPUs (Intel Xeon).", "phonopy, phonon density of states from given force constants (5 atoms): 1 s on 4 vCPUs (Intel Xeon).", "phonopy, phonon dispersion from given force constants (5 atoms): 1 s on 4 vCPUs (Intel Xeon).", "Together these used 17 vCPU-hours."]}}